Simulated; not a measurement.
{"formula": "YCuGe3", "space_group": "P2/m", "property": "optical response and colour of a metal", "method": {"name": "r²SCAN", "program": "dft", "known_error": "In our tests on 21 metals, its reflectance near 633 nm missed the measured one by 4 percentage points in the median, but by 19 to 28 in copper, TiN and AuAl₂, and in an earlier test by 38 in VN."}, "notes": ["The spectrum is that of independent particles, without local fields or spin–orbit coupling. The free electrons' damping isn't calculated, but taken as 0.1 eV. The transitions between bands are smeared by 0.1 eV, and their lifetimes, which would smooth peaks and dips, are left out.", "A reflectance is a flat surface's at normal incidence, and the colour is that of its mirror reflection in daylight. They and ε are means over polarisations. The film is free-standing and has that mean ε, and the sunlight is AM1.5G. The sphere is far smaller than the wavelength, and a value for a range is a mean over photon energy.", "r²SCAN puts the filled d bands of Cu too high, so any transitions from them begin too low, in a true metal by some tenths of an eV.", "The lowest plasmon is taken as the first energy at which ε₁ rises through zero with an ε₂ under 2, or under 5 if that zero is sharp. The strongest peak of energy loss can lie far higher. Over 8 eV ε₁ often grazes zero, so the plasmon can be many eV wide, and another zero could have counted. Its energy hasn't been tested against measurement."], "structure": {"cell": {"a": 4.291, "b": 4.091, "c": 10.863, "beta": 100.7}, "sites": [["Y", "2m", 0.1647, 0, 0.3392], ["Cu", "2n", 0.337, 0.5, 0.776], ["Ge", "2m", 0.4891, 0, 0.112], ["Ge", "2n", 0.0928, 0.5, 0.1148], ["Ge", "2n", 0.2807, 0.5, 0.5585]], "relaxed_in": "r²SCAN", "starting_structure": "a calculated one from the Alexandria database"}, "values": {"unscreened_plasma_energy_of_free_electrons_eV": 3.23, "least_unscreened_plasma_energy_over_polarisations_eV": 2.07, "polarisation_of_plasmon_and_onset": "in the direction in which the crystal conducts best", "lowest_plasmon_eV": 15.71, "interband_onset_eV": null, "reflectance_percent": {"450 nm": 57, "550 nm": 57, "633 nm": 60, "650 nm": 60}, "permittivity_at_633_nm": {"ε1": -1.0, "ε2": 25}, "interband_ε2": {"0.5 eV": 68, "0.75 eV": 47, "1 eV": 38, "1.25 eV": 33, "1.5 eV": 33, "2 eV": 25, "3 eV": 18, "5 eV": 8.5}, "plasmonic_quality_−ε1/ε2_at_633_nm": 0.04, "colour_CIELAB": {"L*": 81, "a*": 1, "b*": 1, "C*": 2}, "sunlight_absorbed_by_an_opaque_piece_percent": 40, "daylight_through_a_10_nm_film_percent": 19, "width_of_hyperbolic_range_eV": 0.0, "absorption_of_a_small_sphere_in_water_um2_per_um3": {"400 to 700 nm": 12, "700 to 1350 nm": 3.8}, "mean_interband_ε2_from_800_to_2500_nm": 41}, "ground_state": {"method": "r²SCAN", "program": "dft", "energy_above_hull_meV_per_atom": 74, "magnetic_order": "none"}, "notes_on_the_results": {"notes": ["The free electrons' plasma energy is 3.23 eV (3.7 nearly perpendicular to the bc plane, 3.6 along b and 2.1 at 3° from c). The plasmon is given for light polarised in the direction in which the crystal conducts best. That polarisation's ε₁ first rises through zero at 0.84 eV, but with an ε₂ of 56 that is too damped to count as a plasmon. The lowest zero that is sharp, or has little loss, is the plasmon at 15.71 eV.", "For light polarised in the direction in which the crystal conducts best, the ε₂ of the transitions between bands is already over 1 at 0.3 eV, the lowest energy that is looked at, so no onset is given. A clear window, in which it stays under 1 just above the plasmon, is looked for only where the plasmon lies under 5 eV.", "At 633 nm, by axis, ε is −8.1 + 26i along b, −6.4 + 26i at 4° from a and 11 + 24i nearly perpendicular to the ab plane. Depending on the polarisation, the reflectance runs from 52 to 64%, a contrast of 12 points.", "The absorption of a small sphere of it in water has no strong, clear peak between 0.5 and 5 eV, but rises to 64 μm² per μm³ by 5 eV. The sphere's plasmon needs ε₁ near −3.5 and a small ε₂.", "From 0.3 eV, the lowest energy that is looked at, to 3.29 eV, ε₁ is negative for one polarisation and positive for another. But to count as hyperbolic it has to be larger in size than ε₂ in both, and no such range is 0.05 eV wide. Within that stretch it comes nearest at 0.48 eV, where ε is −59 + 100i along b and 27 + 44i at 8° from c."]}, "run_times": {"this_property": ["r²SCAN single point with independent-particle optics (10 atoms, 320 k-points, 80-point k-mesh for the optics, 138 bands, k·p interpolation between the k-points): 2.1 min on 4 vCPUs (Intel Xeon)."]}}